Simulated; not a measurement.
{"fragment": "CH3C(C)CH", "formula": "C4H4", "face": "ε-TaN(10-11)", "about": "Part of a network of reactions for the thermal atomic layer deposition of TaN on itself. The slab was cut from the crystal at rev-vdW-DF2's lattice (a = 5.210, c = 2.913 Å), and is 9.2 Å thick, with its lowest 58% of atoms held and N outermost. In rev-vdW-DF2 it had the lowest surface energy of 12 endings with the film's own formula, of 4 low-index faces that aren't polar, each in its smallest cell. In rev-vdW-DF2's tests of this slab with Cl, CO and an adatom, a finer k-mesh than the energies' moved an energy of adsorption by up to 0.02 eV (0.7%), a wider cell (where the site was the same) by 0.006 eV (0.3%), and more held layers by 0.03 eV (1.1%), where the percentages are of those energies' mean size. Vibrations are taken on a rigid slab, so by the reduced mass the stretch of a bond to one of its N, other than H's, can be a quarter or more too low. The film is taken to be this form of the crystal, though it may grow in another, or be amorphous.", "method": "Plane-wave PAW DFT. rev-vdW-DF2 made the structures and vibrations, from starts that learned potentials proposed, and r²SCAN+rVV10, optB88-vdW and RPBE are single points on those structures. optB88-vdW is close kin to rev-vdW-DF2, so their agreement shows little, and RPBE has no dispersion, so it binds large fragments too weakly. A star marks what is adsorbed. Each fragment is alone in its cell on a clean face, where a film that grows is crowded and rough. Energies are electronic, with no zero-point energy unless they say so. The slab is Ta48N48, with its lowest 56 atoms held, in a cell of 1.12 nm² by 25 Å, with a dipole correction. Its k-mesh is 2×2 shifted for structures and 3×3 shifted for energies, which are extrapolated from a Gaussian smearing of 0.2 eV. Each energy had a search for lower electronic states. rev-vdW-DF2's also tested for a magnet, and the other methods have spin only where it found one. Free molecules and solids were relaxed in rev-vdW-DF2 too, in cells and meshes of their own, and each method has one cutoff for them and the slab. Atoms count as bonded within 1.22 times the sum of their covalent radii plus 0.1 Å, and hollows of different stacking aren't told apart. Wavenumbers are with the slab held still, so by the reduced mass the stretch of a bond to one of its atoms is too low, by up to about half where that atom is much the lighter.", "search": "The learned potential PET-MAD relaxed 112 starts, which were made by docking it at random sites. It then tried 64 changes to the lowest. Another learned potential relaxed 144 more starts. DFT relaxed 3 of the proposed structures.", "known_errors": ["Against 9 binding energies of H, O and small molecules on Ru, Rh and Ir, derived from measurements, the mean absolute error was 0.33 eV (29% of the mean size) in rev-vdW-DF2, 0.49 (43%) in r²SCAN+rVV10, 0.33 (29%) in optB88-vdW and 0.29 (25%) in RPBE. In rev-vdW-DF2, all of them were too strong. RPBE's error is mostly that of NH₃ and two alkanes, which it binds too weakly or not at all. In rev-vdW-DF2, 7 differences between them of over 0.2 eV (0.61 on average) were 25% off, and 100% had the right sign. So rev-vdW-DF2 missed our pass mark (0.2 eV and 25%, with differences under 50% off and 85% right in sign). Trends between faces are barely tested. No measured case had a halogen, a precursor or a large ligand, or was on Mo or a compound.", "A random 75 early fragments were searched again, about three times as hard and from another seed. In rev-vdW-DF2 that found a state over 0.1 eV lower (3% of a mean formation energy) in 6 of them, by at most 0.8 eV. The larger ones among them had had about 50 to 65 starts on PET-MAD, where later ones have 112."], "first_starts_that_became_something_else_on_PET-MAD": {"cyclo[C(CH3)CCH]*": 15, "CH3CCHC*": 2}, "formation_energy_eV": {"reaction": "4 CH4(g) → CH3C(C)CH* + 6 H2(g)", "rev-vdW-DF2": 3.13, "r²SCAN+rVV10": 3.58, "optB88-vdW": 3.09, "RPBE": 4.38, "range": "1.29 eV, 36% of their mean size (0.49 eV without RPBE)", "signs": "agree"}, "in_rev-vdW-DF2": {"bonded": "C to 3 Ta; C to 1 N and 1 Ta", "bonds_to_the_slab_Å": {"C1–Ta(s)": [2.2, 2.31, 2.39], "C3–N(s)": [1.42], "C3–Ta(s)": [2.35]}, "own_bonds_Å": {"C1–C2": 1.43, "C2–C3": 1.42, "C3–H4": 1.09, "C2–C5": 1.51, "C5–H6": 1.1, "C5–H7": 1.1, "C5–H8": 1.1}, "bader_charge_e": -0.83, "bader_charges_e": {"C1": -1.06, "C2": -0.02, "C3": 0.12, "H4": 0.05, "C5": 0.02, "H6": 0.01, "H7": 0.02, "H8": 0.03}, "work_function_eV": {"clean": 4.28, "with_it": 3.87}, "d_band_centre_of_the_bonded_atoms_when_clean_eV": 0.9, "largest_move_of_a_slab_atom_Å": 0.18, "wavenumbers_cm-1": "83 114 179 243 307 348 395 543 582 717 862 931 989 996 1175 1293 1348 1357 1419 1435 2933 2992 3022 3050", "poses_and_their_eV_above_it_on_the_structures_mesh": [["C to 3 Ta; C to 1 N and 1 Ta", 0.0], ["C to 1 N and 2 Ta; C to 2 Ta (×2)", 0.11], ["C to 3 Ta; C to 1 Ta; C to 2 Ta", 0.16]], "structure_Å": "C1 0.00 0.00 0.48; C2 0.14 -1.01 1.49; C3 1.08 -2.05 1.32; H4 1.35 -2.73 2.14; C5 -0.72 -0.99 2.73; H6 -0.69 -1.95 3.26; H7 -1.76 -0.75 2.48; H8 -0.36 -0.20 3.40; Ta(s) 1.43 -0.50 -1.27; Ta(s) -1.97 -0.50 -0.79; Ta(s) 0.13 1.97 -0.49; Ta(s) 0.15 -3.14 -0.54; N(s) 1.85 -2.06 0.13"}, "run_times": ["a search for a fragment's poses with the learned potential PET-MAD (104 atoms): 486 s on 16 vCPUs (AMD EPYC).", "relaxations with a learned potential, and not DFT (104 atoms): 13 s on one shared H100.", "rev-vdW-DF2 relaxation of a slab, 4 runs (96 to 104 atoms): 72 to 384 s each on 16 vCPUs (AMD EPYC, Intel Xeon).", "rev-vdW-DF2 single point on a slab, with a search for lower electronic states, 3 runs (96 to 104 atoms): 51 to 1,526 s each on 16 vCPUs (Intel Xeon).", "r²SCAN+rVV10 single point on a slab, with a search for lower electronic states, 2 runs (96 to 104 atoms): 331 to 514 s each on 16 vCPUs (AMD EPYC, Intel Xeon).", "optB88-vdW single point on a slab, with a search for lower electronic states, 2 runs (96 to 104 atoms): 78 to 107 s each on 16 vCPUs (AMD EPYC).", "RPBE single point on a slab, with a search for lower electronic states, 2 runs (96 to 104 atoms): 74 to 153 s each on 16 vCPUs (AMD EPYC, Intel Xeon).", "rev-vdW-DF2 force constants of an adsorbate by finite differences in the DFT code, 2 runs (104 atoms): 533 to 2,372 s each on 16 vCPUs (AMD EPYC, Intel Xeon)."]}